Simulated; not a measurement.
{"formula": "HfSiS", "space_group": "P4/nmm", "property": "plasma frequency and Fermi velocity", "method": {"name": "r²SCAN", "program": "The DFT code and BoltzTraP2 26.3.1", "known_error": "In our tests on 28 metals, its plasma frequencies missed the measured ones by 13% in the median and were mostly too high, most of all in the magnets Fe and FeSn, at 1.7 and 2.6 times the measured."}, "caution": "Some of these results are doubtful; see the notes after them.", "structure": {"origin_choice": 2, "cell": {"a": 3.524, "c": 8.035}, "sites": [["Hf", "2c", 0.25, 0.25, 0.2673], ["Si", "2a", 0.75, 0.25, 0], ["S", "2c", 0.25, 0.25, 0.6214]], "relaxed_in": "r²SCAN", "starting_structure": "a measured one from the Crystallography Open Database"}, "values": {"plasma_frequency_eV": null, "rms_fermi_velocity_1e5_m_per_s": null, "resistivity_times_mean_free_path_1e-16_ohm_m2": null}, "ground_state": {"method": "r²SCAN", "program": "dft", "energy_above_hull_meV_per_atom": 0, "magnetic_order": "none"}, "notes_on_the_results": {"notes": ["BoltzTraP2 interpolated the bands from 1260 irreducible k-points. The sums over the Fermi surface are at 300 K, without spin–orbit coupling. The plasma frequency is Drude's, unscreened. All electrons are taken to have one mean free path λ, which isn't calculated. Correlations that make electrons heavier are left out. The figures below failed a check, so they are only a guide, and aren't given as values.", "The plasma frequency is 2.76 eV in the ab plane and 1.28 along c, with a root mean square of 2.37. The root-mean-square velocity is 5.60 × 10⁵ m/s.", "The resistivity times λ is 41.6 × 10⁻¹⁶ Ω m² in the ab plane and 130 along c, with a harmonic mean of 53.8.", "These figures aren't settled: between the two densest k-meshes that were used, the lowest, the middle and the highest plasma frequency differ by 0.10, 0.44 and 0.44 eV, and their root mean square by 15%.", "These figures fail our check of the slopes at some points, where the interpolated ones are about 22% too shallow."]}, "run_times": {"this_property": ["r²SCAN single point with band energies, 5 runs (6 atoms, 432 k-points): from 9 s (bands at 84 k-points) to 16 s (bands at 320 k-points) on 4 vCPUs (AMD EPYC), summing to 66 s.", "r²SCAN single point with band energies, 2 runs (6 atoms, 432 k-points): 7 s (bands at 476 k-points) and 13 s (bands at 1,260 k-points) on 16 vCPUs.", "BoltzTraP2, band interpolation and Boltzmann transport, 4 runs (6 atoms): from 3 s (2 bands, 84 irreducible k-points) to 11 s (3 bands, 1,260 irreducible k-points) on 4 vCPUs (AMD EPYC), summing to 22 s.", "Together these used 11 vCPU-minutes."]}}